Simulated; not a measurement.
{"formula": "BiCrO4", "space_group": "Cmcm", "property": "effective masses", "method": {"name": "r²SCAN+U without spin–orbit coupling or phonons, as the bare bands' conductivity masses, averaged over each edge's carriers at 300 K", "program": "The DFT code and BoltzTraP2 26.3.1"}, "notes": ["A carrier's mass is the harmonic mean over directions.", "The distance to the next band is the least at one k-point, among the states within 0.1 eV of the edge.", "The masses are averaged over magnetic domains.", "Spin–orbit coupling on its heavy atoms can change the masses markedly.", "The moments are held in their order, which a real crystal may have lost at 300 K. Another order, even of nearly the same energy, can halve or double a heavy mass.", "These masses can depend strongly on the U, and with the same U two codes differed by a quarter in one of our tests. Real carriers in such a crystal may hop as small polarons, which are left out.", "The remaining notes are on the crystal's structure and ground state.", "r²SCAN+U can choose the wrong magnetic order, or give one to a crystal that really has none."], "caution": "Some of these results are doubtful; see the notes after them.", "values": {"electron_mass_mₑ": 5.0, "electron_masses_by_direction_mₑ": {"along a": 4.5, "along b": 4.8, "along c": 5.8}, "electron_density_of_states_mass_mₑ": 5.1, "effective_density_of_conduction_states_at_300_K_per_cm3": 2.9e+20, "distance_to_the_next_conduction_band_of_its_spin_eV": 0.06, "hole_mass_mₑ": 3.9, "hole_masses_by_direction_mₑ": {"along c": 3.3, "along a": 4.3, "along b": 4.4}, "hole_density_of_states_mass_mₑ": 4.2, "effective_density_of_valence_states_at_300_K_per_cm3": 2.2e+20, "distance_to_the_next_valence_band_of_its_spin_eV": 0.03}, "structure": {"cell": {"a": 7.343, "b": 6.756, "c": 7.308}, "sites": [["Bi", "4c", 0, 0.1004, 0.25], ["Cr", "4c", 0, 0.6427, 0.25], ["O", "8f", 0, 0.1792, 0.5778], ["O", "8g", 0.1895, 0.5096, 0.25]], "relaxed_in": "r²SCAN+U (U = 1 eV on Cr)", "starting_structure": "a calculated one from the Open Quantum Materials Database"}, "ground_state": {"method": "r²SCAN+U", "program": "dft", "energy_above_hull_meV_per_atom": 63, "magnetic_order": "antiferromagnetic"}, "notes_on_the_results": {"notes": ["The gap of these bands, 0.85 eV, is well under HSE06's, 2.26, but HSE06 can overstate the gaps of such compounds, so either may be the nearer.", "The magnetic cell is twice as large as the crystal's primitive cell. That folds the bands, so the next band can be the same one, brought from another wavevector.", "The remaining notes are on the crystal's structure and ground state.", "In our tests on oxides of tetravalent or pentavalent Cr, so narrow a gap in r²SCAN with a U was typically a quarter of HSE06's. So it may be several times too narrow, though the only one that we could set against measurement was too wide."], "on_the_method": {"known_error": "We have no test on magnets or on bands as narrow as its electrons' and holes', whose masses depend strongly on the functional and the U, and whose real carriers often hop as small polarons."}}, "run_times": {"this_property": ["r²SCAN+U single point with band energies, 6 runs (24 atoms, 256 k-points, spin-polarised): from 32 s (bands at 1 k-point) to 2.1 min (bands at 320 k-points) on 16 vCPUs (AMD EPYC), summing to 7.2 min.", "BoltzTraP2, band interpolation and Boltzmann transport (24 atoms, 8 bands, 457 irreducible k-points): 7 s on 4 vCPUs (AMD EPYC).", "Together these used 1.9 vCPU-hours."]}}